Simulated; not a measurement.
{"formula": "K3As", "space_group": "P6_3/mmc", "property": "large polarons", "method": {"name": "r²SCAN+rVV10, by Fröhlich's model and Feynman's solution of it, from the band masses, the Born charges and the vibrations at Γ, with the response to a field in r²SCAN", "program": "dft", "known_error": "In our tests on six simple semiconductors and halides, the electrons' coupling lay within 20% of the value that follows from measurements in five (listed by Devreese, arXiv:cond-mat/0004497) and was half of it in CuCl (whose measured phonon we took from memory), and holes, edges of d or f bands and compounds of Pb, Bi or Po weren't tested."}, "notes": ["Spin–orbit coupling is left out. Where an edge is made of the levels of As, other than s levels, it can change that carrier's mass severalfold, and the other values change with the mass.", "Masses are in electron masses, at the polar phonons' energy from each band edge, and α is the Fröhlich coupling. The model leaves out short-range forces, which can trap a carrier whatever its α."], "caution": "Some of these results are doubtful; see the notes after them.", "values": {"electron_frohlich_coupling": 0.883, "electron_polaron_binding_meV": 14, "electron_polaron_mass_m_e": 0.17, "hole_frohlich_coupling": null, "hole_polaron_binding_meV": null, "hole_polaron_mass_m_e": null, "mean_longitudinal_polar_phonon_meV": 15}, "structure": {"cell": {"a": 5.748, "c": 10.164}, "sites": [["K", "2b", 0, 0, 0.25], ["K", "4f", "1/3", "2/3", 0.5816], ["As", "2c", "1/3", "2/3", 0.25]], "relaxed_in": "r²SCAN+rVV10", "starting_structure": "a measured one from the Crystallography Open Database"}, "ground_state": {"method": "r²SCAN+rVV10", "program": "dft", "energy_above_hull_meV_per_atom": 0, "magnetic_order": "none"}, "notes_on_the_results": {"notes": ["ε∞ is 6.22 and ε₀ is 11.8, and 1/ε∞ − 1/ε₀, as a mean over directions, is 0.0758. The longitudinal polar modes that screen most lie between 9 and 20 meV.", "Electrons, at Γ: the conductivity mass is 0.15, and α uses ⟨√m⟩² = 0.15. Summed over the polar modes, α is 0.88, and with a mean phonon of 15 meV the length √(ħ/2mω) is 40.7 Å. The polaron is bound by 13.7 meV, and its mass is 0.17.", "Holes, at M: the conductivity mass is 1.7, and α uses ⟨√m⟩² = 2.9. Summed over the polar modes, α is 3.88, and with a mean phonon of 15 meV the length √(ħ/2mω) is 9.4 Å. The polaron is bound by 62.1 meV, and its mass is 15. With the band's anisotropy, the coupling is taken to add to the polaron's mass as α = 6.32 would in a round band. By direction and band, the masses run from about 0.61 to 11 or more, so one mass stands for them only roughly. The polaron's mass is unsure, since at so strong a coupling it rises steeply with any error in α, and the carrier may trap itself. None of these numbers for the holes counts as a value, since in r²SCAN+rVV10 another valley at H, or a flat stretch of the band, lies within 0.05 eV of their edge, and the model leaves that out.", "With so narrow a calculated gap, ε∞ and a light band's mass can be far off, and the polarons' values with them.", "The remaining notes are on the crystal's structure and ground state.", "At its size, the gap in r²SCAN+rVV10 is typically 20 to 40% too narrow, by our tests, and can be under half the real one."]}, "run_times": {"this_property": ["r²SCAN+rVV10 finite-difference Γ-point phonons with their ground state (8 atoms, 196 k-points): 72 s on 16 vCPUs (Intel Xeon).", "r²SCAN DFPT permittivity and Born charges with their ground state (8 atoms, 196 k-points, 405-point k-mesh for the density and further k-points of its own for the field's response): 65 s on 16 vCPUs (AMD EPYC).", "r²SCAN+rVV10 single point with band energies, 5 runs (8 atoms, 108 k-points): from 12 s (bands at 7 k-points) to 23 s (bands at 49 k-points) on 4 vCPUs (Intel Xeon), summing to 91 s.", "Together these used 43 vCPU-minutes."]}}